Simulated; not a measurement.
{"formula": "Sr3CaO4", "space_group": "Cmmm", "property": "point defect", "of": {"defect": "Li on Sr's site", "site": ["Sr", "2a", 0, 0, 0]}, "method": {"name": "r²SCAN supercell at one k-point, searched from several starting structures in PBEsol, corrected for its size, and set against HSE06's band edges", "program": "VASP 6.6.1, with our DFT code for the band edges and the permittivity, and pydefect 0.10.1 for the correction", "known_error": "Twenty-four acceptors' levels were 0.26 eV from measured ones on average, and mostly too deep, and localised holes were up to 0.8 eV too deep; formation energies were 0.5 eV off for Schottky and Frenkel pairs, nearly all in halides, and a like calculation of neutral oxygen vacancies was 0.8 eV off."}, "notes": ["The remaining notes are on the crystal's structure and ground state.", "The gap in r²SCAN is typically 20 to 30% too narrow, by our tests."], "caution": "Some of these results are doubtful; see the notes after them.", "values": {"host_band_gap_eV": 4.81, "stable_charges": [0, -1], "further_charges_may_be_stable": true, "transition_levels": [{"charges": "0/-1", "above_valence_band_eV": 0.83, "below_conduction_band_eV": 3.98, "kind": "hole localised at the defect"}], "formation_energy_with_fermi_level_at_valence_band_top_eV": {"+1": 1.79, "0": 1.7, "-1": 2.53}, "formation_energy_with_fermi_level_in_mid_gap_eV": 0.12, "growth_for_these_energies": {"favours_the_defect": "most", "chemical_potentials_from_elements_at_0_K_eV": {"Li": -2.42, "Sr": -4.85}, "in_equilibrium_with": ["the phases into which the crystal would decompose, in its place", "O₂ gas at 1000 K and 1 bar", "solid SrO from the Materials Project", "solid Li₂O from the Materials Project"]}, "unpaired_electrons": {"0": 1, "-1": 0}, "capture_of_a_carrier": {"charge_before": 0, "captures": "electron", "zero_phonon_line_eV": 3.98, "relaxation_energy_eV": 0.87, "mean_phonon_energy_meV": 42, "huang_rhys_factor": 20.6, "classical_barrier_to_nonradiative_capture_eV": 2.76, "emission_peak_if_radiative_eV": 3.11, "emission_width_at_300_K_eV": 0.55}}, "structure": {"cell": {"a": 7.181, "b": 10.146, "c": 3.587}, "sites": [["Sr", "2a", 0, 0, 0], ["Sr", "4f", 0.25, 0.25, 0.5], ["Ca", "2b", 0.5, 0, 0], ["O", "4h", 0.2589, 0, 0.5], ["O", "4i", 0, 0.2551, 0]], "relaxed_in": "r²SCAN", "starting_structure": "a calculated one from the Alexandria database"}, "ground_state": {"method": "r²SCAN", "program": "our DFT code", "energy_above_hull_meV_per_atom": 27, "magnetic_order": "none"}, "notes_on_the_results": {"notes": ["Charges from +3 to −1 were calculated, in a supercell of 48 atoms whose images lie 9.5 Å apart. There, at one mean-value k-point, away from Γ, VASP relaxed 18 defect structures with PBEsol, and then, with r²SCAN, the best at each charge that the defect held. A relaxation stops, often at its first step in the second functional, once it is predicted to gain under 4 meV more in the first or 8 meV in the second, and that gain is counted. One that runs out of steps may have up to 50 meV left. The size correction (after Kumagai and Oba) uses a static permittivity of 17.9 to 18.6 by axis. Of two sites it is on the one that is lowest at a charge of −1, by 0.22 eV in PBEsol. Its other charges were started only there, and on another site its levels may differ.", "Aligned by the mean electrostatic potential, HSE06's valence-band top lies 0.75 eV below r²SCAN's, and its conduction-band bottom 0.32 eV above r²SCAN's, whose gap is 3.74 eV with the supercell's settings. Unless it is said below, a deep level stays put while those edges move, so its depth changes by that edge's shift.", "At the level (0/−1) the hole is localised on a single O (one with 1 Ca and 4 Sr neighbours). Its energy is taken from the orbital that it empties, in the distorted cell with that orbital filled, since r²SCAN would spread it out, and moves with the valence-band top from r²SCAN to HSE06. It isn't known whether the defect can turn positive, since no starting structure put a second hole into the first one's distortion.", "At a charge of −1, it has 3 O at 2.06 to 2.72 Å, where Sr had 6 O at 2.58 Å (of which 3 O are now 2.80 to 3.27 Å away), and lies 0.7 Å off the site. At a charge of 0 the defect has the localised hole. 77% of its orbital is on one O. The O's bond to Ca, of 2.40 Å, lengthens by 0.03 Å, and its 4 bonds to Sr, of 2.49 to 2.52 Å, lengthen by between 0.07 and 0.10 Å. Farther out, one Li at 2.72 Å moves most, by 0.44 Å outwards.", "At a charge of +1 it or the atoms near it can rearrange, but the best such structure that was found misses being stable by 0.09 eV where it comes nearest: it has 5 O at 2.05 to 2.74 Å, where Sr had 6 O at 2.58 Å (of which 1 O is now 2.82 Å away), and lies 0.4 Å off the site, and 2 O atoms have moved 1.0 to 1.1 Å towards the defect's site, and two O have formed a bond of 1.54 Å.", "These energies put the crystal 27 meV per atom above its competing phases of other formulas, which is within the functional's error, so it is taken as level with them, which narrows the chemical potentials' range or fixes them.", "At a charge of 0 the defect can capture an electron from the conduction-band bottom, which frees 3.98 eV. The atoms then move, by 2.5 amu^½ Å in mass-weighted distance, and give 0.87 eV to phonons, so the emission peaks at 3.11 eV. Of that relaxation, 0.45 eV is the correction for the cell's size, mostly for the ions' polarisation beyond it. The motion and its forces are only those within the cell. By the forces that set off that motion, the phonons' mean energy is 42 meV, and so the Huang–Rhys factor is 21. That makes the band 0.45 eV wide at half its height in the cold, and 0.55 eV at 300 K. The two states' parabolas cross 2.8 eV up, which is the classical barrier to capture without light. Any error in HSE06's gap passes into these energies. Stiff modes rule the phonons' mean energy, so the Huang–Rhys factor is a lower bound. In our tests in GaN, this method's emission peaks were 0.15 to 0.9 eV too low.", "By this method a hole also traps itself in the perfect crystal, by 0.36 eV, so no more than the rest of its depth binds it to the defect.", "O₂ is taken as no richer than at 1000 K and 1 bar, and all else is at 0 K. With the Fermi level less than 2.28 eV below the conduction-band bottom its energy is below zero, so it would form until it had pushed the Fermi level back.", "Only the nearest neighbours are listed, so longer bonds may be left out. HSE06 often makes so wide a gap too narrow, by a few tenths of an eV or, in the widest, by over 2 eV, so levels may lie further from one edge or both than is given, and one just inside the true gap may be missed. The edges' error also passes into the formation energies of charged states, and of those with a shallow or localised carrier."]}, "run_times": {"this_property": ["Our DFT code, r²SCAN single point (8 atoms, 80 k-points): 5 s on 4 vCPUs (AMD EPYC).", "Our DFT code, HSE06 single point with band energies, 2 runs (8 atoms, 54 k-points, bands at 1 k-point): 17 to 18 s each on 16 vCPUs (AMD EPYC).", "Our DFT code, r²SCAN single point with band energies (8 atoms, 128 k-points, bands at 4 k-points): 6 s on 4 vCPUs (AMD EPYC).", "Our DFT code, r²SCAN DFPT Γ-point phonons, permittivity and Born charges with their ground state (8 atoms, 80 k-points, further k-points of its own for the field's response): 9 s on 16 vCPUs (AMD EPYC).", "pydefect, finite-size charge corrections, 27 runs: 2 to 4 s each on 4 vCPUs, summing to 75 s.", "Its runs, timed or not, include those on the perfect crystal, and any on an element, but not those behind its hull of competing phases."]}}